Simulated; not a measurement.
{"formula": "C4H6CdN8S2", "space_group": "P2_1/c", "property": "electric field gradients and quadrupole couplings", "method": {"name": "r²SCAN+rVV10", "program": "dft", "known_error": "In our tests on 74 crystals, 83 quadrupole couplings of various elements lay typically 10% from the measured ones, and within 25% four times in five, though small ones can be far off."}, "notes": ["The gradients are for atoms at rest. Vzz is the tensor's principal value of largest size. A coupling is the size of eQVzz/h, for the isotope's tabulated quadrupole moment Q (Stone, IAEA, INDC(NDS)-0833, 2021). A site's number counts its element's sites in the structure's order.", "Our tests had no ²H, and no ¹⁴N in a molecule. Where water or a CH₃, NH₃ or NH₄ group turns, a measured coupling is an average, and can be far smaller.", "The remaining notes are on the crystal's structure and ground state.", "The gap in r²SCAN+rVV10 is typically 20 to 30% too narrow, by our tests."], "caution": "Some of these results are doubtful; see the notes after them.", "structure": {"cell": {"a": 11.32, "b": 5.297, "c": 7.716, "beta": 92.51}, "sites": [["Cd", "2a", 0, 0, 0], ["C", "4e", 0.1949, -0.0041, 0.6405], ["C", "4e", 0.3936, 0.6979, 0.2219], ["N", "4e", 0.1637, 0.2036, 0.5511], ["N", "4e", 0.2635, 0.1956, 0.9929], ["N", "4e", 0.3136, 0.5231, 0.1333], ["N", "4e", 0.3543, 0.1708, 0.5415], ["H", "4e", 0.354, 0.6152, 0.7188], ["H", "4e", 0.4087, 0.6374, 0.3562], ["H", "4e", 0.4761, 0.6973, 0.1547], ["S", "4e", 0.1106, 0.7227, 0.2434]], "relaxed_in": "r²SCAN+rVV10", "starting_structure": "a measured one from the Crystallography Open Database"}, "values": {"sites": {"Cd": {"Vzz_1e21_V_per_m2": -2.81, "asymmetry": 0.63}, "C1": {"Vzz_1e21_V_per_m2": -1.37, "asymmetry": 0.41}, "C2": {"Vzz_1e21_V_per_m2": 4.07, "asymmetry": 0.09}, "N1": {"Vzz_1e21_V_per_m2": -6.55, "asymmetry": 0.9, "Vzz_axis": "at 43° to its shortest bond (to C)", "isotope": "14N", "quadrupole_coupling_size_MHz": 3.24, "highest_NQR_line_MHz": 3.15}, "N2": {"Vzz_1e21_V_per_m2": -9.36, "asymmetry": 0.41, "Vzz_axis": "at 53° to its shortest bond (to N)", "isotope": "14N", "quadrupole_coupling_size_MHz": 4.63, "highest_NQR_line_MHz": 3.95}, "N3": {"Vzz_1e21_V_per_m2": -5.77, "asymmetry": 0.58, "Vzz_axis": "at 88° to its shortest bond (to N)", "isotope": "14N", "quadrupole_coupling_size_MHz": 2.85, "highest_NQR_line_MHz": 2.56}, "N4": {"Vzz_1e21_V_per_m2": -8.45, "asymmetry": 0.76, "Vzz_axis": "at 45° to its shortest bond (to N)", "isotope": "14N", "quadrupole_coupling_size_MHz": 4.18, "highest_NQR_line_MHz": 3.92}, "H1": {"Vzz_1e21_V_per_m2": 2.77, "asymmetry": 0.08, "isotope": "2H", "quadrupole_coupling_size_MHz": 0.191, "highest_NQR_line_MHz": 0.147}, "H2": {"Vzz_1e21_V_per_m2": 2.75, "asymmetry": 0.07, "isotope": "2H", "quadrupole_coupling_size_MHz": 0.19, "highest_NQR_line_MHz": 0.146}, "H3": {"Vzz_1e21_V_per_m2": 2.68, "asymmetry": 0.08, "isotope": "2H", "quadrupole_coupling_size_MHz": 0.185, "highest_NQR_line_MHz": 0.143}, "S": {"Vzz_1e21_V_per_m2": 22.2, "asymmetry": 0.66, "isotope": "33S", "quadrupole_coupling_size_MHz": 37.2, "highest_NQR_line_MHz": 19.9}}}, "ground_state": {"method": "r²SCAN+rVV10", "program": "dft", "energy_above_hull_meV_per_atom": 290, "magnetic_order": "none"}, "notes_on_the_results": {"notes": ["By Löwdin's projections, N1's p orbital along the axis of Vzz holds 1.54 electrons, and the two across it 1.15 each on average; N2's p orbital along the axis of Vzz holds 1.49 electrons, and the two across it 1.05 each on average; N4's p orbital along the axis of Vzz holds 1.47 electrons, and the two across it 1.07 each on average. These counts move charge from anions to cations, so they compare only between sites with like neighbours, and to about 0.03 electron. In our tests such counts followed large changes of a gradient, but not always those of about 10%.", "Where the asymmetry is near 1, Vzz's sign and axis say little."]}, "run_times": {"this_property": ["r²SCAN+rVV10 single point with electric field gradients (42 atoms, 105 k-points): 16 s on 16 vCPUs (AMD EPYC).", "r²SCAN+rVV10 single point (42 atoms, 105 k-points): 30 s on 16 vCPUs (AMD EPYC).", "Together these used 12 vCPU-minutes."]}}